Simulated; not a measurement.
{"formula": "Tl3ErBr6", "space_group": "C2", "property": "effective masses", "method": {"name": "r²SCAN+rVV10 without spin–orbit coupling or phonons, as the bare bands' conductivity masses, averaged over each edge's carriers at 300 K", "program": "Our DFT code and BoltzTraP2 26.3.1", "known_error": "Without spin–orbit coupling, masses in compounds of Tl, Pb, Bi, Po or At can be far off, and in our tests on two lead chalcogenides were about four times the measured ones or more."}, "notes": ["A carrier's mass is the harmonic mean over directions.", "The distance to the next band is the least at one k-point, among the states within 0.1 eV of the edge.", "Spin–orbit coupling on its heavy atoms can change the masses markedly.", "Real 4f levels, which are left out, can lie within the gap, and then take the place of a band edge.", "Coordinates of k are in the reciprocal axes of the conventional cell.", "The remaining notes are on the crystal's structure and ground state.", "Er is calculated as trivalent, with its 4f electrons held in the core, so their moment and levels are left out. Its PAW file is pslibrary's, regenerated with an added f projector that was set by agreement with VASP.", "The gap in r²SCAN+rVV10 is usually too narrow, but the 4f levels that are left out, above all Pr's and Tb's, can really lie inside a wide gap, and make the real one narrower still.", "With spin–orbit coupling a gap in r²SCAN+rVV10 is usually too narrow, so it needn't be nearer the real one than the gap without.", "The ground state's values with spin–orbit coupling are our DFT code's without it, plus the changes that VASP finds in r²SCAN, since our DFT code can't add it with our PAW files that hold 4f electrons in the core."], "caution": "The crystal's structure or ground state is in some doubt; see the notes after the results.", "structure": {"cell": {"a": 8.002, "b": 13.801, "c": 7.355, "beta": 112.95}, "sites": [["Tl", "2a", 0, 0, 0], ["Tl", "2a", 0, 0.3318, 0], ["Tl", "2b", 0, 0.4867, 0.5], ["Er", "2a", 0, 0.6701, 0], ["Br", "4c", 0.2002, 0.6695, 0.7649], ["Br", "4c", 0.2306, 0.5281, 0.2346], ["Br", "4c", 0.2261, 0.8097, 0.2411]], "relaxed_in": "r²SCAN+rVV10", "starting_structure": "a calculated one, made by putting other elements into a structure from the Materials Project or the Crystallography Open Database and relaxing it with the learned potential PET-OMat"}, "values": {"electron_mass_mₑ": 0.71, "electron_masses_by_direction_mₑ": {"at 6° from [101]": 0.58, "along [10−1]": 0.75, "along b": 0.87}, "electron_density_of_states_mass_mₑ": 0.69, "effective_density_of_conduction_states_at_300_K_per_cm3": 1.4e+19, "conduction_bottom_at": "Γ", "distance_to_the_next_conduction_band_eV": 0.89, "hole_mass_mₑ": 1.2, "hole_masses_by_direction_mₑ": {"along b": 0.74, "at 4° from the normal to the bc plane": 1.2, "at 4° from c": 3.3}, "hole_density_of_states_mass_mₑ": 1.7, "effective_density_of_valence_states_at_300_K_per_cm3": 5.7e+19, "valence_top_at": "zone-boundary point k = (0, 1, 0)", "distance_to_the_next_valence_band_eV": 0.19}, "ground_state": {"method": "r²SCAN+rVV10", "program": "our DFT code", "energy_above_hull_meV_per_atom": 39, "magnetic_order_without_4f_moments": "none"}, "notes_on_the_results": {"notes": ["The remaining notes are on the crystal's structure and ground state.", "The crystal lies 39 meV per atom above another structure of this formula, one from OQMD in space group P2_1/c.", "The ground state's band edges weren't searched for again with spin–orbit coupling, so its gap with that may be too wide."]}, "run_times": {"this_property": ["Our DFT code, r²SCAN+rVV10 single point with band energies, 5 runs (10 atoms, 3×3×3 k-mesh): from 10 s (bands at 288 k-points) to 39 s (bands at 320 k-points) on 16 vCPUs, summing to 81 s.", "BoltzTraP2, band interpolation and Boltzmann transport (10 atoms, 4 bands, 552 irreducible k-points): 6 s on 4 vCPUs (Intel Xeon).", "Together these used 22 vCPU-minutes."]}}